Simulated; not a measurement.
{"formula": "Ag14InGa", "space_group": "Amm2", "property": "relaxed structure and formation energy", "method": {"name": "r²SCAN", "program": "dft", "known_error": "On alloys and other crystals with few anions or none in our tests, it missed measured formation enthalpies by 0.05 eV per atom and volumes by 1.5% on average. Its competing phases and elements may have used any of our builds. Put on one zero, their energies agreed within 0.13 meV per atom in nine of ten, but about one magnetic run in fifty ended in another state."}, "notes": ["A learned potential took the relaxation's first steps, and DFT finished it. No distortion of lower symmetry was looked for, except any that an order of spins or orbitals brings, so the crystal may be unstable against one.", "The hull is built from a list of measured and predicted phases of these elements, in the same method. Most of those were relaxed by a learned potential and then loosely by DFT, which in a few left the potential's cell as it was.", "In our tests the cohesive energies of 22 transition metals missed by 0.4 eV per atom on average, and a compound carries its elements' errors in proportion.", "The states at the Fermi level are averaged over about 0.1 eV.", "A label such as Ag1 counts that element's sites, in the structure's order.", "The formation energy is relative to fcc Ag, tetragonal In and α-Ga.", "Our list of phases has no other structure of this formula, so none was compared."], "values": {"formation_energy_eV_per_atom": -0.002, "energy_above_hull_meV_per_atom": 18, "cohesive_energy_eV_per_atom": 2.84, "band_gap_eV": 0.0, "states_at_fermi_level_per_eV_per_atom": 0.29, "unenhanced_sommerfeld_coefficient_mJ_per_K2_per_mol_of_atoms": 0.68, "density_g_per_cm3": 10.04, "volume_Å3_per_atom": 17.52, "magnetic_order": "none", "dimensions_of_bonding": 3, "is_polar": true, "nearest_neighbours_Å": {"Ag–Ag": 2.88, "Ag–Ga": 2.9, "Ag–In": 2.91}, "neighbours": {"Ag1, Ag2 and Ag5": "12 Ag at 2.88 to 2.94 Å [anticuboctahedron]", "Ag3": "11 Ag at 2.88 to 2.94 Å and 1 In at 2.94 Å [cuboctahedron]", "Ag4": "1 Ga at 2.90 Å and 11 Ag at 2.90 to 2.93 Å [cuboctahedron]", "Ag6": "2 In at 2.91 and 2.92 Å, 2 Ga at 2.91 and 2.92 Å and 8 Ag (1 at 2.91, 4 at 2.92 and 3 at 2.94 Å) [anticuboctahedron]", "Ag7": "10 Ag at 2.89 to 2.95 Å, 1 Ga at 2.92 Å and 1 In at 2.94 Å [cuboctahedron]", "In": "10 Ag (2 at 2.91, 2 at 2.92 and 6 at 2.94 Å) and 2 Ga at 2.93 Å [anticuboctahedron]", "Ga": "10 Ag (2 at 2.90, 2 at 2.91 and 6 at 2.92 Å) and 2 In at 2.93 Å [anticuboctahedron]"}, "lowest_mixture_of_other_formulas": [{"formula": "Ag7In", "space_group": "Fm-3m", "share_of_atoms": 0.5, "formation_energy_eV_per_atom": -0.032, "structure_is_from": "Alexandria"}, {"formula": "Ag7Ga2", "space_group": "P-62m", "share_of_atoms": 0.281, "formation_energy_eV_per_atom": -0.014, "structure_is_by_analogy": true}, {"formula": "Ag", "share_of_atoms": 0.219}], "energy_above_that_mixture_meV_per_atom": 18}, "structure": {"cell": {"a": 9.51, "b": 5.854, "c": 10.068}, "sites": [["Ag", "2a", 0, 0, 0], ["Ag", "2a", 0, 0, 0.5005], ["Ag", "4c", 0.2459, 0, 0.1674], ["Ag", "4c", 0.2506, 0, 0.6687], ["Ag", "4d", 0, 0.249, 0.7501], ["Ag", "4e", 0.5, 0.2487, 0.0841], ["Ag", "8f", 0.2483, 0.248, 0.9182], ["In", "2b", 0.5, 0, 0.3341], ["Ga", "2b", 0.5, 0, 0.8341]], "relaxed_in": "r²SCAN", "before_relaxation": {"source": "a calculated one from the Alexandria database", "space_group": "Amm2", "cell": {"a": 9.566, "b": 6.168, "c": 9.842}, "sites": [["Ag", "2a", 0, 0, 0], ["Ag", "2a", 0, 0, 0.4969], ["Ag", "4c", 0.2456, 0, 0.1778], ["Ag", "4c", 0.2498, 0, 0.6743], ["Ag", "4d", 0, 0.2465, 0.7489], ["Ag", "4e", 0.5, 0.2463, 0.1054], ["Ag", "8f", 0.2495, 0.2443, 0.926], ["In", "2b", 0.5, 0, 0.3577], ["Ga", "2b", 0.5, 0, 0.8547]]}}, "notes_on_the_results": {"notes": ["No lower state came from starting with parallel spins."]}, "run_times": {"relaxation_and_ground_state": ["The learned potential PET-MAD, first guess at the structure, which DFT may not use (16 atoms): 14 s on 4 vCPUs (AMD EPYC).", "r²SCAN single point, 2 runs (16 atoms): 32 s (120 k-points, light settings) and 41 s (32 k-points, spin-polarised) on 4 vCPUs (Intel Xeon).", "r²SCAN single point, 3 runs (16 atoms): from 11 s (120 k-points, spin-polarised, light settings) to 60 s (864 k-points) on 16 vCPUs, summing to 93 s.", "r²SCAN relaxation, 2 runs (16 atoms, 6 steps): 23 s (144 k-points) and 2.1 min (864 k-points) on 16 vCPUs (Intel Xeon).", "r²SCAN single point with band energies (16 atoms, 180 k-points, bands at 178 k-points): 28 s on 16 vCPUs (AMD EPYC).", "Together these used 79 vCPU-minutes."]}}